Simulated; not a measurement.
{"formula": "ScPdAl2", "space_group": "Cmcm", "property": "relaxed structure and formation energy", "method": {"name": "r²SCAN", "program": "dft", "known_error": "On alloys and other crystals with few anions or none in our tests, it missed measured formation enthalpies by 0.05 eV per atom and volumes by 1.5% on average. Its competing phases and elements may have used one too. Put on one zero, their energies agreed within 0.13 meV per atom in nine of ten, but about one magnetic run in fifty ended in another state."}, "notes": ["A learned potential took the relaxation's first steps, and DFT finished it. No distortion of lower symmetry was looked for, except any that an order of spins or orbitals brings, so the crystal may be unstable against one.", "The hull is built from a list of measured and predicted phases of these elements, in the same method. Most of those were relaxed by a learned potential and then loosely by DFT, which in a few left the potential's cell as it was.", "In our tests the cohesive energies of 22 transition metals missed by 0.4 eV per atom on average, and a compound carries its elements' errors in proportion.", "The states at the Fermi level are averaged over about 0.1 eV.", "The formation energy is relative to hcp Sc (ferromagnetic in r²SCAN, unlike the real metal; the moments lower it by about 40 meV per atom), fcc Pd (ferromagnetic in r²SCAN, unlike the real metal; the moments lower it by about 10 meV per atom) and fcc Al.", "Our list of phases has no other structure of this formula, so none was compared."], "structure": {"cell": {"a": 4.197, "b": 9.749, "c": 6.744}, "sites": [["Sc", "4c", 0, 0.0729, 0.25], ["Pd", "4c", 0, 0.7929, 0.25], ["Al", "8f", 0, 0.3615, 0.0502]], "relaxed_in": "r²SCAN", "before_relaxation": {"source": "a calculated one from the Alexandria database", "space_group": "Cmcm", "cell": {"a": 4.224, "b": 9.801, "c": 6.754}, "sites": [["Sc", "4c", 0, 0.0744, 0.25], ["Pd", "4c", 0, 0.7933, 0.25], ["Al", "8f", 0, 0.3633, 0.0501]]}}, "values": {"formation_energy_eV_per_atom": -0.81, "energy_above_hull_meV_per_atom": 0, "cohesive_energy_eV_per_atom": 4.64, "band_gap_eV": 0.0, "states_at_fermi_level_per_eV_per_atom": 0.42, "unenhanced_sommerfeld_coefficient_mJ_per_K2_per_mol_of_atoms": 0.99, "density_g_per_cm3": 4.94, "volume_Å3_per_atom": 17.25, "magnetic_order": "none", "dimensions_of_bonding": 3, "is_polar": false, "nearest_neighbours_Å": {"Pd–Al": 2.52, "Sc–Pd": 2.73}, "neighbours": {"Sc": "3 Pd (1 at 2.73 and 2 at 3.00 Å), 10 Al (4 at 2.99, 2 at 3.12 and 4 at 3.24 Å) and 2 Sc at 3.66 Å [2 more Pd at 3.62 Å]", "Pd": "6 Al (2 at 2.52 and 4 at 2.58 Å) and 3 Sc (1 at 2.73 and 2 at 3.00 Å)", "Al": "3 Pd (1 at 2.52 and 2 at 2.58 Å), 4 Al (1 at 2.69, 1 at 2.79 and 2 at 3.10 Å) and 5 Sc (2 at 2.99, 1 at 3.12 and 2 at 3.24 Å)"}, "lowest_mixture_of_other_formulas": [{"formula": "Sc6Pd7Al16", "space_group": "Fm-3m", "share_of_atoms": 0.659, "formation_energy_eV_per_atom": -0.766, "structure_is_from": "the Materials Project"}, {"formula": "Sc6Pd5Al7", "space_group": "P6_3/mcm", "share_of_atoms": 0.307, "formation_energy_eV_per_atom": -0.864, "structure_is_by_analogy": true}, {"formula": "Sc2PdAl3", "space_group": "P6_3/mmc", "share_of_atoms": 0.034, "formation_energy_eV_per_atom": -0.743, "structure_is_from": "OQMD"}], "energy_above_that_mixture_meV_per_atom": -15}, "notes_on_the_results": {"notes": ["The relaxed crystal is itself among the listed phases, one built by analogy with a form of ScNiAl₂.", "No lower state came from starting with parallel or opposed spins."]}, "run_times": {"relaxation_and_ground_state": ["The learned potential PET-MAD, first guess at the structure, which DFT may not use (8 atoms): 16 s on 4 vCPUs (AMD EPYC).", "r²SCAN single point, 8 runs (8 atoms): from 9 s (72 k-points, spin-polarised) to 17 s (600 k-points) on 4 vCPUs (AMD EPYC), summing to 1.8 min.", "r²SCAN single point, 4 runs (16 atoms, spin-polarised, light settings): from 12 s (120 k-points) to 21 s (144 k-points) on 16 vCPUs (AMD EPYC), summing to 66 s.", "r²SCAN relaxation, 2 runs (8 atoms, 5 steps): 12 s (288 k-points) and 19 s (600 k-points) on 16 vCPUs (AMD EPYC).", "r²SCAN single point with band energies (8 atoms, 320 k-points, bands at 286 k-points): 9 s on 16 vCPUs (AMD EPYC).", "Together these used 36 vCPU-minutes."]}}